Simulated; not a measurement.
{"formula": "YAl3N4", "space_group": "Cm", "property": "a dopant's or impurity's charge states, levels and formation energy", "of": {"defect": "Pt on Al's site", "site": ["Al", "2a", 0.7508, 0, 0.414]}, "series": ["Guests on Al's site in YAl3N4 (Cm)", "Pt on Al's site in different crystals"], "results": {"r²SCAN": {"method": {"name": "r²SCAN supercell at one k-point, searched from several starting structures in PBEsol, corrected for its size, and set against HSE06's band edges, with the energies of the states that are stable or nearly so from a larger supercell of 144 atoms", "program": "VASP 6.6.1 for the supercells and the alignment of the band edges, and our DFT code for the host's permittivities, gap in HSE06 and competing phases, with our own scripts for the search, the relaxations and the size correction", "known_error": "As it's run here, against 33 measured levels of 4d and 5d metals on a site (21 in Si or Ge), this method was 0.18 eV off on average, or 14% of the gap (35% at worst), and mostly too high, where guessing mid-gap is 26% off. Any that it didn't find in the gap (5) count as at its edge. That passed our mark. The tests of the method as it's run here weren't blind: the calculation, and our rules for which values count, were refined after results on those cases had been seen, though nothing was fitted to them. Formation energies were checked only for 8 interstitial 3d metals in Si, and were 0.43 eV (16%) from measured ones on average, and mostly too low.", "formation_energies": "They are VASP's, all lowered by 0.04 eV, which is our DFT code's difference from it on single points at a charge of 0, each with its own elements. That is because VASP's PAW files here are lighter. At a charge of +3 the shifted energy still lies about 0.10 eV above our DFT code's."}, "values": {"host_band_gap_in_HSE06_eV": 3.71, "stable_charges": [3, 2, 1, 0, -1, -2, -3], "further_charges_may_be_stable": true, "transition_levels": [{"charges": "+3/+2", "above_valence_band_eV": 0.65, "below_conduction_band_eV": 3.06}, {"charges": "+2/+1", "above_valence_band_eV": 0.93, "below_conduction_band_eV": 2.79}, {"charges": "+1/0", "above_valence_band_eV": 1.25, "below_conduction_band_eV": 2.46}, {"charges": "0/-1", "above_valence_band_eV": 1.96, "below_conduction_band_eV": 1.75}, {"charges": "-1/-2", "above_valence_band_eV": 2.62, "below_conduction_band_eV": 1.09}, {"charges": "-2/-3", "above_valence_band_eV": 2.78, "below_conduction_band_eV": 0.93}], "formation_energy_with_fermi_level_at_valence_band_top_eV": {"+3": 1.44, "+2": 2.09, "0": 4.26, "-1": 6.22, "-2": 8.84, "-3": 11.62}, "formation_energy_with_fermi_level_in_mid_gap_eV": 4.26, "growth_for_these_energies": {"favours_the_defect": "most", "chemical_potentials_from_elements_at_0_K_eV": {"Pt": -0.45, "Al": -2.23}, "in_equilibrium_with": ["the phases into which the crystal would decompose, in its place", "N₂ gas at 1000 K and 1 bar", "solid YPt₃ from the Materials Project", "solid AlN from the Materials Project", "solid YN from the Materials Project"]}, "unpaired_electrons": {"+3": 0, "+2": 1, "+1": null, "0": 1, "-1": 0, "-2": 1, "-3": 0}, "capture_of_a_carrier": {"charge_before": -1, "captures": "hole", "zero_phonon_line_eV": 1.96, "relaxation_energy_eV": 0.59, "mean_phonon_energy_meV": 47, "huang_rhys_factor": null, "classical_barrier_to_nonradiative_capture_eV": 0.81, "emission_peak_if_radiative_eV": 1.37, "emission_width_at_300_K_eV": 0.46}}, "bader_charges": {"method": "Bader's partition of r²SCAN's density in our DFT code, on VASP's structures and spins, in units of e. They are usually much smaller than formal charges.", "by_the_cell's_charge": {"+3": {"guest": 0.49, "atom_that_it_replaces": 2.47, "nearest_neighbours": [{"element": "N", "count": 3, "mean_charge": -1.45, "in_the_perfect_crystal": -2.37}]}, "+2": {"guest": 0.27, "atom_that_it_replaces": 2.47, "nearest_neighbours": [{"element": "N", "count": 3, "mean_charge": -1.58, "in_the_perfect_crystal": -2.37}]}, "+1": {"guest": 0.69, "atom_that_it_replaces": 2.47, "nearest_neighbours": [{"element": "N", "count": 4, "mean_charge": -1.81, "in_the_perfect_crystal": -2.36}]}, "0": {"guest": 0.52, "atom_that_it_replaces": 2.47, "nearest_neighbours": [{"element": "N", "count": 4, "mean_charge": -1.94, "in_the_perfect_crystal": -2.36}]}, "−1": {"guest": 0.19, "atom_that_it_replaces": 2.47, "nearest_neighbours": [{"element": "N", "count": 3, "mean_charge": -1.89, "in_the_perfect_crystal": -2.33}]}, "−2": {"guest": -0.16, "atom_that_it_replaces": 2.47, "nearest_neighbours": [{"element": "N", "count": 3, "mean_charge": -1.98, "in_the_perfect_crystal": -2.33}]}, "−3": {"guest": -0.66, "atom_that_it_replaces": 2.47, "nearest_neighbours": [{"element": "N", "count": 2, "mean_charge": -2.09, "in_the_perfect_crystal": -2.41}]}}}, "second_code": {"method": "Our DFT code repeated the stable states in r²SCAN as single points on VASP's structures and spins, with its own PAW files and its own energies of the elements. It then searched each for a lower electronic state, with the spin free and the atoms held. The structures, the band edges, any change in a larger supercell and any hydrogen-like estimate are taken from the first calculation, so those aren't checked.", "levels_above_valence_band": {"(+3/+2)": {"VASP_eV": 0.65, "dft_eV": 0.7, "difference_as_percent_of_the_gap": 1.5}, "(+2/+1)": {"VASP_eV": 0.93, "dft_eV": 0.96, "difference_as_percent_of_the_gap": 0.9}, "(+1/0)": {"VASP_eV": 1.25, "dft_eV": 1.26, "difference_as_percent_of_the_gap": 0.4}, "(0/−1)": {"VASP_eV": 1.96, "dft_eV": 1.95, "difference_as_percent_of_the_gap": -0.2}, "(−1/−2)": {"VASP_eV": 2.62, "dft_eV": 2.63, "difference_as_percent_of_the_gap": 0.4}, "(−2/−3)": {"VASP_eV": 2.78, "dft_eV": 2.77, "difference_as_percent_of_the_gap": -0.4}}, "formation_energy_from_the_elements_in_mid_gap": {"VASP_eV": 6.08, "dft_eV": 6.04, "difference_as_percent": -0.6}, "search_by_charge": {"+3": "It found no state more than 0.05 eV lower.", "+2": "It found no state more than 0.05 eV lower.", "+1": "It found no state more than 0.05 eV lower.", "0": "It found no state more than 0.05 eV lower.", "−1": "It found no state more than 0.05 eV lower.", "−2": "It found no state more than 0.05 eV lower.", "−3": "It found no state more than 0.05 eV lower."}}, "g0w0": {"method": "Our DFT code ran G₀W₀ from r²SCAN, without spin–orbit coupling, on the host's own cell, with a k-mesh of 4×3×4, and on the defect's closed shells, with the supercell's 72 sites and one k-point. A closed shell's quasiparticle gives the level with the atoms held, and our own code corrects that for the cell's size, taking its charge as a point. VASP's energy of the relaxation that follows is added where an electron leaves, and subtracted where one arrives. A level that takes several electrons at once is the mean of its steps. These levels weren't converged in the cell's size or checked against measurements, and a d or f level can depend strongly on the functional from which G₀W₀ starts.", "host's_gap_eV": 4.09, "levels": {"(+3/+2)": {"r²SCAN's_level_as_percent_of_HSE06's_gap": 18, "G₀W₀'s_level_above_its_valence_band_eV": 0.55, "as_percent_of_its_gap": 13, "steps": [{"from_charge": 3, "to_charge": 2, "G₀W₀'s_level_with_the_atoms_held_eV": 1.24, "r²SCAN's_relaxation_energy_eV": 0.74, "change_in_a_larger_supercell_eV": 0.04}]}, "(+2/+1)": {"r²SCAN's_level_as_percent_of_HSE06's_gap": 25, "G₀W₀'s_level_above_its_valence_band_eV": 0.84, "as_percent_of_its_gap": 20, "steps": [{"from_charge": 1, "to_charge": 2, "G₀W₀'s_level_with_the_atoms_held_eV": 0.03, "r²SCAN's_relaxation_energy_eV": 0.83, "change_in_a_larger_supercell_eV": -0.02}]}, "(+1/0)": {"r²SCAN's_level_as_percent_of_HSE06's_gap": 34, "G₀W₀'s_level_above_its_valence_band_eV": 1.17, "as_percent_of_its_gap": 29, "steps": [{"from_charge": 1, "to_charge": 0, "G₀W₀'s_level_with_the_atoms_held_eV": 1.79, "r²SCAN's_relaxation_energy_eV": 0.57, "change_in_a_larger_supercell_eV": -0.05}]}, "(0/−1)": {"r²SCAN's_level_as_percent_of_HSE06's_gap": 53, "G₀W₀'s_level_above_its_valence_band_eV": 1.9, "as_percent_of_its_gap": 46, "steps": [{"from_charge": -1, "to_charge": 0, "G₀W₀'s_level_with_the_atoms_held_eV": 1.21, "r²SCAN's_relaxation_energy_eV": 0.59, "change_in_a_larger_supercell_eV": 0.1}]}, "(−1/−2)": {"r²SCAN's_level_as_percent_of_HSE06's_gap": 71, "G₀W₀'s_level_above_its_valence_band_eV": 2.67, "as_percent_of_its_gap": 65, "steps": [{"from_charge": -1, "to_charge": -2, "G₀W₀'s_level_with_the_atoms_held_eV": 3.23, "r²SCAN's_relaxation_energy_eV": 0.6, "change_in_a_larger_supercell_eV": 0.03}]}, "(−2/−3)": {"r²SCAN's_level_as_percent_of_HSE06's_gap": 75, "G₀W₀'s_level_above_its_valence_band_eV": 2.79, "as_percent_of_its_gap": 68, "steps": [{"from_charge": -3, "to_charge": -2, "G₀W₀'s_level_with_the_atoms_held_eV": 1.92, "r²SCAN's_relaxation_energy_eV": 1.23, "change_in_a_larger_supercell_eV": -0.37}]}}}}, "HSE06": {"method": {"name": "HSE06 supercell at one k-point, with the atoms relaxed from where r²SCAN left them after a search in PBEsol, and corrected for its size, with r²SCAN's changes of energy in a larger supercell of 144 atoms", "program": "Our DFT code, after the semilocal runs in VASP 6.6.1, with our own scripts for the search, the relaxations and the size correction", "known_error": "As it's run here, against 33 measured levels of 4d and 5d metals on a site (21 in Si or Ge), this method was 0.12 eV off on average, or 10% of the gap (32% at worst), and mostly too high, where guessing mid-gap is 26% off. Any that it didn't find in the gap (6) count as at its edge. That passed our mark. The tests of the method as it's run here weren't blind: the calculation, and our rules for which values count, were refined after results on those cases had been seen, though nothing was fitted to them."}, "values": {"host_band_gap_eV": 3.73, "stable_charges": [3, 2, 1, 0, -1, -2, -3], "transition_levels": [{"charges": "+3/+2", "above_valence_band_eV": 0.49, "below_conduction_band_eV": 3.24}, {"charges": "+2/+1", "above_valence_band_eV": 1.01, "below_conduction_band_eV": 2.72}, {"charges": "+1/0", "above_valence_band_eV": 1.06, "below_conduction_band_eV": 2.67}, {"charges": "0/-1", "above_valence_band_eV": 1.82, "below_conduction_band_eV": 1.91}, {"charges": "-1/-2", "above_valence_band_eV": 2.58, "below_conduction_band_eV": 1.15}, {"charges": "-2/-3", "above_valence_band_eV": 2.7, "below_conduction_band_eV": 1.03}], "capture_of_a_carrier": {"charge_before": 0, "captures": "electron", "zero_phonon_line_eV": 1.91, "relaxation_energy_eV": 0.93, "mean_phonon_energy_meV": 51, "huang_rhys_factor": null, "classical_barrier_to_nonradiative_capture_eV": 0.26, "emission_peak_if_radiative_eV": 0.98, "emission_width_at_300_K_eV": 0.59}}}, "DD-RSH-CAM": {"method": {"name": "DD-RSH-CAM supercell at one k-point, with the atoms relaxed from where r²SCAN left them after a search in PBEsol, and corrected for its size, with r²SCAN's changes of energy in a larger supercell of 144 atoms", "program": "Our DFT code, after the semilocal runs in VASP 6.6.1, with our own scripts for the search, the relaxations and the size correction", "known_error": "As it's run here, against 31 measured levels of 4d and 5d metals on a site (21 in Si or Ge), this method was 0.17 eV off on average, or 13% of the gap (32% at worst), and mostly too high, where guessing mid-gap is 25% off. Any that it didn't find in the gap (6) count as at its edge. That passed our mark. It gave no value for 2 more. The tests of the method as it's run here weren't blind: the calculation, and our rules for which values count, were refined after results on those cases had been seen, though nothing was fitted to them."}, "values": {"host_band_gap_eV": 4.26, "stable_charges": [3, 2, 0, -1, -2, -3], "further_charges_may_be_stable": true, "transition_levels": [{"charges": "+3/+2", "above_valence_band_eV": 0.8, "below_conduction_band_eV": 3.45}, {"charges": "+2/0", "above_valence_band_eV": 1.45, "below_conduction_band_eV": 2.81}, {"charges": "0/-1", "above_valence_band_eV": 2.24, "below_conduction_band_eV": 2.02}, {"charges": "-1/-2", "above_valence_band_eV": 2.99, "below_conduction_band_eV": 1.27}, {"charges": "-2/-3", "above_valence_band_eV": 3.13, "below_conduction_band_eV": 1.13}], "capture_of_a_carrier": {"charge_before": -1, "captures": "hole", "zero_phonon_line_eV": 2.24, "relaxation_energy_eV": 0.65, "mean_phonon_energy_meV": 59, "huang_rhys_factor": null, "classical_barrier_to_nonradiative_capture_eV": 0.98, "emission_peak_if_radiative_eV": 1.59, "emission_width_at_300_K_eV": 0.51}}}}, "formation_energy_from_the_elements_in_mid_gap": {"about": "The guest comes from its element at 0 K, and any atom that it replaces returns to its own, so no compound limits their chemical potentials. The Fermi level is in the middle of HSE06's gap, and each method has its own lowest charge there. The elements have r²SCAN's structures and magnetic orders in each method, but for weak moments and moves worth under 0.05 eV, and any change that r²SCAN found in a larger supercell is added in each. Unless it's noted otherwise, the r²SCAN and rev-vdW-DF2 values are VASP's, shifted by our DFT code's difference from it on single points in r²SCAN. The HSE06 value comes from the same code and supercells as its levels, with no dispersion forces. The rev-vdW-DF2 value comes from single points in VASP on r²SCAN's structures and spins, at each charge within 0.5 eV of the lowest in r²SCAN. HSE06's and rev-vdW-DF2's formation energies haven't been checked against measurements. The charge in mid-gap is 0 in r²SCAN, −1 in HSE06, 0 in rev-vdW-DF2. HSE06's value rests on elemental Pt, and a hybrid is poorly suited to a metal with partly filled d bands.", "r²SCAN": {"program": "VASP, shifted towards our DFT code", "charge": 0, "energy_eV": 6.04}, "HSE06": {"program": "our DFT code", "charge": -1, "energy_eV": 5.93, "by_charge_with_fermi_level_at_valence_band_top_eV": {"+3": 3.42, "+2": 3.91, "+1": 4.91, "0": 5.97, "−1": 7.79, "−2": 10.38, "−3": 13.07}}, "rev-vdW-DF2": {"program": "VASP, shifted towards our DFT code", "charge": 0, "energy_eV": 5.87}, "agreement": {"on_the_sign": "they agree", "spread_eV": 0.17, "spread_as_percent_of_the_mean_size": 3}}, "explaining_quantities": {"about": "These are for the first supercell, and the charges that came out stable, except those whose energy is only an estimate. Each functional relaxes from the last one's structure, and stops once it's predicted to gain under 8 meV more (16 in r²SCAN, after its first step), so distances may be a few hundredths of an Å off its own minimum, or still the last one's. One k-point can split bonds that should be equal, by as much as 6% for a soft centre in a narrow gap, and so a splitting of that size doesn't show a real distortion. A guest's move off its site may be false too. Orbitals are Kohn–Sham ones at the supercell's one k-point, which misses the band edges, and count from that functional's own valence-band top with no correction for the cell's charge, so they aren't transition levels. The nearest atoms needn't all be bonded.", "host_band_edges_on_r²SCAN's_structure_with_the_mean_potentials_aligned": {"r²SCAN": {"valence_band_top_eV": 0.0, "conduction_band_bottom_eV": 2.99}, "HSE06": {"valence_band_top_eV": -0.67, "conduction_band_bottom_eV": 3.04}}, "host_static_permittivity_in_r²SCAN_principal_values": [9.7, 9.8, 11.6], "r²SCAN": {"moments_and_shares": "within VASP's atomic spheres", "nearest_atoms_of_the_replaced_atom_Å": {"N": [1.86, 1.95, 2.0, 2.0]}, "by_charge": {"+3": {"nearest_atoms_Å": {"N": [1.84, 1.99, 2.0, 2.7]}, "guest_off_its_site_Å": 0.59, "largest_move_of_a_host_atom_Å": 1.35, "the_cell's_moment_μB": 0, "highest_filled_orbital": {"eV": -0.14, "percent_on_the_guest": 0}, "lowest_empty_orbital": {"eV": 1.08, "percent_on_the_guest": 38}}, "+2": {"nearest_atoms_Å": {"N": [1.93, 2.04, 2.06, 2.78]}, "guest_off_its_site_Å": 0.76, "largest_move_of_a_host_atom_Å": 1.24, "the_cell's_moment_μB": 1, "moment_on_the_guest_μB": 0.26, "highest_filled_orbital": {"eV": 0.55, "percent_on_the_guest": 39}, "lowest_empty_orbital": {"eV": 1.56, "percent_on_the_guest": 36}}, "+1": {"is_settled": false, "nearest_atoms_Å": {"N": [1.93, 2.11, 2.18, 2.19]}, "guest_off_its_site_Å": 0.1, "largest_move_of_a_host_atom_Å": 0.29, "the_cell's_moment_μB": 0, "highest_filled_orbital": {"eV": 0.25, "percent_on_the_guest": 46}, "lowest_empty_orbital": {"eV": 0.99, "percent_on_the_guest": 45}}, "0": {"nearest_atoms_Å": {"N": [2.0, 2.12, 2.28, 2.36]}, "guest_off_its_site_Å": 0.31, "the_cell's_moment_μB": 1, "moment_on_the_guest_μB": 0.43, "highest_filled_orbital": {"eV": 0.66, "percent_on_the_guest": 42}, "lowest_empty_orbital": {"eV": 1.5, "percent_on_the_guest": 54}}, "-1": {"nearest_atoms_Å": {"N": [2.0, 2.05, 2.13], "Al": [2.67]}, "guest_off_its_site_Å": 0.64, "largest_move_of_a_host_atom_Å": 0.45, "the_cell's_moment_μB": 0, "highest_filled_orbital": {"eV": 0.78, "percent_on_the_guest": 36}, "lowest_empty_orbital": {"percent_on_the_guest": 47}}, "-2": {"nearest_atoms_Å": {"N": [2.1, 2.15, 2.16], "Al": [2.6]}, "guest_off_its_site_Å": 0.73, "largest_move_of_a_host_atom_Å": 0.49, "the_cell's_moment_μB": 1, "moment_on_the_guest_μB": 0.39, "highest_filled_orbital": {"eV": 1.13, "percent_on_the_guest": 43}, "lowest_empty_orbital": {"eV": 2.03, "percent_on_the_guest": 50}}, "-3": {"nearest_atoms_Å": {"N": [2.09, 2.12], "Al": [2.57]}, "guest_off_its_site_Å": 0.85, "largest_move_of_a_host_atom_Å": 1.0, "the_cell's_moment_μB": 0, "highest_filled_orbital": {"eV": 0.8, "percent_on_the_guest": 50}, "lowest_empty_orbital": {"eV": 3.6, "percent_on_the_guest": 9}}}}, "HSE06": {"moments_and_shares": "Hirshfeld's and Voronoi's, in our DFT code", "nearest_atoms_of_the_replaced_atom_Å": {"N": [1.86, 1.95, 2.0, 2.0]}, "by_charge": {"+3": {"nearest_atoms_Å": {"N": [1.81, 1.97, 1.98, 2.68]}, "guest_off_its_site_Å": 0.6, "largest_move_of_a_host_atom_Å": 1.37, "the_cell's_moment_μB": 0, "highest_filled_orbital": {"eV": -0.15, "percent_on_the_guest": 0}, "lowest_empty_orbital": {"eV": 2.07, "percent_on_the_guest": 28}}, "+2": {"nearest_atoms_Å": {"N": [1.91, 2.03, 2.04, 2.76]}, "guest_off_its_site_Å": 0.76, "largest_move_of_a_host_atom_Å": 1.25, "the_cell's_moment_μB": 1, "moment_on_the_guest_μB": 0.27, "highest_filled_orbital": {"eV": 0.53, "percent_on_the_guest": 27}, "lowest_empty_orbital": {"eV": 2.5, "percent_on_the_guest": 33}}, "+1": {"nearest_atoms_Å": {"N": [1.91, 2.08, 2.14, 2.14]}, "guest_off_its_site_Å": 0.12, "largest_move_of_a_host_atom_Å": 0.27, "the_cell's_moment_μB": 0, "highest_filled_orbital": {"eV": 0.31, "percent_on_the_guest": 31}, "lowest_empty_orbital": {"eV": 1.97, "percent_on_the_guest": 37}}, "0": {"nearest_atoms_Å": {"N": [1.98, 2.1, 2.24, 2.33]}, "guest_off_its_site_Å": 0.29, "largest_move_of_a_host_atom_Å": 0.32, "the_cell's_moment_μB": 1, "moment_on_the_guest_μB": 0.46, "highest_filled_orbital": {"eV": 0.73, "percent_on_the_guest": 30}, "lowest_empty_orbital": {"eV": 2.5, "percent_on_the_guest": 42}}, "-1": {"nearest_atoms_Å": {"N": [1.98, 2.03, 2.09], "Al": [2.7]}, "guest_off_its_site_Å": 0.62, "largest_move_of_a_host_atom_Å": 0.45, "the_cell's_moment_μB": 0, "highest_filled_orbital": {"eV": 0.89, "percent_on_the_guest": 26}, "lowest_empty_orbital": {"eV": 2.71, "percent_on_the_guest": 36}}, "-2": {"nearest_atoms_Å": {"N": [2.09, 2.13, 2.13], "Al": [2.63]}, "guest_off_its_site_Å": 0.7, "largest_move_of_a_host_atom_Å": 0.45, "the_cell's_moment_μB": 1, "moment_on_the_guest_μB": 0.45, "highest_filled_orbital": {"eV": 1.43, "percent_on_the_guest": 34}, "lowest_empty_orbital": {"eV": 3.08, "percent_on_the_guest": 39}}, "-3": {"nearest_atoms_Å": {"N": [2.07, 2.1], "Al": [2.58, 2.69]}, "guest_off_its_site_Å": 0.85, "largest_move_of_a_host_atom_Å": 1.0, "the_cell's_moment_μB": 0, "highest_filled_orbital": {"eV": 0.99, "percent_on_the_guest": 32}, "lowest_empty_orbital": {"eV": 4.41, "percent_on_the_guest": 8}}}}, "DD-RSH-CAM": {"moments_and_shares": "Hirshfeld's and Voronoi's, in our DFT code", "nearest_atoms_of_the_replaced_atom_Å": {"N": [1.86, 1.95, 2.0, 2.0]}, "by_charge": {"+3": {"nearest_atoms_Å": {"N": [1.8, 1.98, 1.98, 2.67]}, "guest_off_its_site_Å": 0.6, "largest_move_of_a_host_atom_Å": 1.4, "the_cell's_moment_μB": 0, "highest_filled_orbital": {"eV": -0.15, "percent_on_the_guest": 0}, "lowest_empty_orbital": {"eV": 2.87, "percent_on_the_guest": 27}}, "+2": {"nearest_atoms_Å": {"N": [1.91, 2.03, 2.04, 2.76]}, "guest_off_its_site_Å": 0.77, "largest_move_of_a_host_atom_Å": 1.28, "the_cell's_moment_μB": 1, "moment_on_the_guest_μB": 0.22, "highest_filled_orbital": {"eV": 0.42, "percent_on_the_guest": 26}, "lowest_empty_orbital": {"eV": 3.31, "percent_on_the_guest": 30}}, "0": {"nearest_atoms_Å": {"N": [1.98, 2.1, 2.24, 2.34]}, "guest_off_its_site_Å": 0.27, "largest_move_of_a_host_atom_Å": 0.32, "the_cell's_moment_μB": 1, "moment_on_the_guest_μB": 0.48, "highest_filled_orbital": {"eV": 0.66, "percent_on_the_guest": 32}, "lowest_empty_orbital": {"eV": 3.34, "percent_on_the_guest": 42}}, "-1": {"nearest_atoms_Å": {"N": [1.98, 2.05, 2.09], "Al": [2.72]}, "guest_off_its_site_Å": 0.61, "largest_move_of_a_host_atom_Å": 0.47, "the_cell's_moment_μB": 0, "highest_filled_orbital": {"eV": 0.92, "percent_on_the_guest": 24}, "lowest_empty_orbital": {"eV": 3.49, "percent_on_the_guest": 36}}, "-2": {"nearest_atoms_Å": {"N": [2.1, 2.13, 2.15], "Al": [2.64]}, "guest_off_its_site_Å": 0.69, "largest_move_of_a_host_atom_Å": 0.47, "the_cell's_moment_μB": 1, "moment_on_the_guest_μB": 0.5, "highest_filled_orbital": {"eV": 1.48, "percent_on_the_guest": 33}, "lowest_empty_orbital": {"eV": 3.94, "percent_on_the_guest": 39}}, "-3": {"nearest_atoms_Å": {"N": [2.06, 2.1], "Al": [2.57, 2.7]}, "guest_off_its_site_Å": 0.87, "largest_move_of_a_host_atom_Å": 1.01, "the_cell's_moment_μB": 0, "highest_filled_orbital": {"eV": 1.09, "percent_on_the_guest": 31}, "lowest_empty_orbital": {"eV": 5.09, "percent_on_the_guest": 6}}}}}, "structure": {"host": {"relaxed_in": "r²SCAN", "relaxed_by": "our DFT code", "cell": {"a": 11.845, "b": 3.271, "c": 5.736, "beta": 118.34}, "sites": [["Y", "2a", 0, 0, 0], ["Al", "2a", 0.2359, 0, 0.8852], ["Al", "2a", 0.4979, 0, 0.4855], ["Al", "2a", 0.7508, 0, 0.414], ["N", "2a", 0.053, 0, 0.6809], ["N", "2a", 0.3036, 0, 0.2896], ["N", "2a", 0.5731, 0, 0.2669], ["N", "2a", 0.7878, 0, 0.784]], "starting_structure": "an ordered model of a disordered alloy, made by putting other elements into a structure from the Materials Project or the Crystallography Open Database and relaxing it with the learned potential PET-OMat"}, "defect_in_r²SCAN": {"supercell_vectors_Å": [[0.0, -9.812, 0.0], [9.133, 0.0, 5.029], [-8.634, -4.906, 5.067]], "the_16_nearest_atoms_from_the_guest_by_charge_Å": {"+3": [["N", -1.58, -0.01, 0.95], ["N", 0.76, 1.82, -0.32], ["N", 0.75, -1.82, -0.32], ["N", -1.43, 0.0, 2.29], ["Al", 0.86, 1.66, -2.37], ["Al", 0.86, -1.67, -2.37], ["Y", -2.2, -1.5, -1.49], ["Y", -2.21, 1.5, -1.49], ["N", 2.46, -0.01, 1.85], ["Al", 2.48, 1.65, 0.89], ["Al", 2.48, -1.66, 0.88], ["N", 1.76, 0.0, -2.75], ["Y", 0.74, -0.01, 3.25], ["Al", -0.39, 3.33, 0.44], ["Al", -0.4, -3.33, 0.44], ["N", -0.85, 1.64, -3.22]], "+2": [["N", -1.68, -0.06, 0.96], ["N", 0.65, 1.93, -0.19], ["N", 0.64, -1.95, -0.18], ["N", -1.51, -0.03, 2.34], ["Al", 0.75, 1.68, -2.2], ["Al", 0.76, -1.71, -2.2], ["Y", -2.27, 1.48, -1.31], ["Y", -2.26, -1.52, -1.3], ["Al", 2.35, 1.66, 1.0], ["Al", 2.34, -1.7, 0.99], ["N", 1.65, -0.02, -2.57], ["N", 2.37, -0.02, 1.96], ["Y", 0.63, -0.02, 3.33], ["Al", -0.48, 3.32, 0.56], ["Al", -0.48, -3.35, 0.57], ["N", -0.94, 1.64, -3.08]], "+1, not settled": [["N", -1.84, 0.0, -0.58], ["N", -0.88, 0.0, 1.91], ["N", 1.06, -1.71, -0.84], ["N", 1.07, 1.72, -0.84], ["N", 2.76, 0.0, 1.28], ["Y", 1.18, 0.0, 2.84], ["Al", 2.75, -1.63, 0.28], ["Al", 2.75, 1.63, 0.29], ["Y", -1.87, -1.57, -2.14], ["Y", -1.88, 1.59, -2.13], ["Al", -0.05, -3.28, -0.09], ["Al", -0.05, 3.29, -0.09], ["Al", -1.61, -1.7, 2.35], ["Al", -1.61, 1.71, 2.35], ["Al", -3.36, 0.01, 0.45], ["Al", 1.23, 1.63, -2.84]], "0": [["N", -1.84, 0.04, -0.79], ["N", -0.98, 0.07, 1.88], ["N", 0.96, -1.78, -1.06], ["N", 0.96, 1.89, -1.04], ["N", 2.55, 0.05, 1.03], ["Y", 1.08, 0.06, 2.72], ["Al", 2.58, -1.61, 0.07], ["Al", 2.57, 1.72, 0.07], ["Al", -1.7, -1.63, 2.2], ["Al", -0.15, -3.22, -0.28], ["Al", -1.7, 1.76, 2.2], ["Al", -0.15, 3.33, -0.27], ["Y", -1.97, -1.54, -2.28], ["Al", -3.38, 0.06, 0.25], ["Y", -1.98, 1.64, -2.27], ["Al", 1.12, -1.59, -2.99]], "-1": [["N", -1.78, 0.57, -0.73], ["N", 1.25, -1.28, -1.0], ["N", -0.81, 0.6, 1.87], ["Al", 0.04, -2.67, -0.18], ["Al", -1.51, -1.1, 2.27], ["Y", 1.27, 0.65, 2.65], ["Y", -1.77, -1.03, -2.21], ["N", 1.26, 2.58, -0.99], ["Al", 2.88, -1.03, 0.2], ["N", 2.93, 0.62, 1.17], ["N", -0.55, -2.7, 1.72], ["N", -1.69, -2.69, -0.92], ["Al", -3.24, 0.59, 0.34], ["Al", 1.35, -1.02, -2.93], ["Y", -1.68, 2.16, -2.16], ["Al", -1.5, 2.29, 2.24]], "-2": [["N", 1.22, -1.27, -1.15], ["N", -1.86, 0.6, -0.89], ["N", -0.84, 0.67, 1.87], ["Al", -0.01, -2.59, -0.25], ["Al", -1.54, -1.02, 2.18], ["Y", 1.26, 0.7, 2.52], ["Al", 2.76, -0.95, 0.09], ["Y", -1.75, -0.98, -2.29], ["N", 1.22, 2.63, -1.07], ["N", -0.62, -2.67, 1.65], ["N", 2.95, 0.71, 1.08], ["N", -1.74, -2.66, -0.99], ["Al", -3.28, 0.65, 0.22], ["Al", 1.31, -0.97, -3.05], ["N", -3.17, -1.03, 1.18], ["Al", -1.54, 2.34, 2.18]], "-3": [["N", 1.0, -1.24, -1.35], ["N", -0.91, 0.75, 1.76], ["Al", -0.2, -2.53, -0.37], ["Al", 2.55, -0.86, -0.01], ["Al", -1.68, -0.93, 2.01], ["Y", 1.23, 0.75, 2.45], ["N", 0.97, 2.64, -1.18], ["N", 2.91, 0.78, 1.0], ["N", -0.85, -2.64, 1.54], ["Y", -1.87, -0.94, -2.39], ["N", -2.81, 0.69, -1.54], ["N", -1.94, -2.63, -1.09], ["Al", 2.58, 2.37, -0.04], ["Al", 1.1, -0.92, -3.21], ["Al", -1.71, 2.36, 2.05], ["N", -3.32, -0.93, 1.01]]}}}, "notes": {"on all the methods": ["Charges from +3 to −3 were calculated, in a supercell of 72 atoms whose images lie 9.8 Å apart. There, at one mean-value k-point, away from Γ, VASP relaxed 222 defect structures with PBEsol, and then, with r²SCAN, the best at each charge that the defect held. A relaxation stops, often at its first step in the second functional, once it is predicted to gain under 4 meV more in the first or 8 meV in the second (16 after its first step), and that gain is counted. One that runs out of steps may have up to 50 meV left. The size correction (after Kumagai and Oba) uses a static permittivity of 9.7 to 11.6 by axis. Of the structures in PBEsol, 68 began from random distortions on the reported site, at charges of +3, +2, +1, 0, −1, −2 and −3. Where PBEsol left other forms near the best there, the lowest few were relaxed in r²SCAN too. Last, twelve in PBEsol began from the best structure of a nearby charge. That stage found no clearly lower state that is counted. Since the first supercell's size can decide between close structures, three more of them, at charges of −1, −2 and −3, were relaxed in r²SCAN in a larger one too. So was one that came of relaxing a winner's structure at a nearby charge in the first supercell, at a charge of −2. For the charge −3 such a structure lies 0.33 eV (9% of HSE06's gap) below the earlier choice there, and 0.03 eV above it in the first supercell. It takes that one's place in both cells. A structure that was replaced didn't go on to the hybrids, in which it could be the lower. Each of three sites of Al had its own search through the charges. The numbers here are for the site Al3, on which the defect costs least in r²SCAN, to within 0.05 eV, at a charge of 0.", "The levels on the other sites are only for information, and are from r²SCAN's energies in the first supercell, counted from HSE06's valence-band top.", "Only the nearest neighbours are listed, so longer bonds may be left out.", "An element's sites are numbered in the order in which the structure lists them.", "Every value leaves out spin–orbit coupling, which in r²SCAN hardly changes the host's gap. It is strong in the 5d shell of Pt, so any level or spin that involves that shell is less sure.", "The host was relaxed with its symmetry kept. On a coarser k-mesh that both codes took, VASP's gap with the supercell's PAW files differs from our DFT code's in HSE06 by −0.021 eV (−0.6%), and in DD-RSH-CAM by −0.032 eV (−0.8%).", "DD-RSH-CAM's share of exact exchange comes from the electronic permittivity in r²SCAN, and wasn't made self-consistent. Fitted to the screening in the random-phase approximation on r²SCAN's bands, its inverse range is 1.39 Å⁻¹.", "The search can still miss a lower structure. In 91 settled defects of a random sample, twelve further random starting structures at each charge that they held lowered the least energy at some Fermi level by over 0.1 eV in 11, in r²SCAN's first supercell. The median of those falls was 0.4 eV (17% of the gap), and the largest 1.9 eV. Counting unstable charges too, 27 of 424 states fell by over 0.1 eV. This record's values include no such further random structures.", "To scale any error here, 0.1 eV is 2.7% of this crystal's gap in HSE06. The tests and other runs of ours that the methods' notes cite mostly used earlier builds of the programs."], "on r²SCAN": ["Aligned by the mean electrostatic potential, HSE06's valence-band top lies 0.67 eV below r²SCAN's, and its conduction-band bottom 0.05 eV above r²SCAN's, whose gap is 2.99 eV with the supercell's settings. Unless it is said below, a deep level stays put while those edges move, so its depth changes by that edge's shift.", "With r²SCAN, VASP also relaxed the states that are stable or nearly so in a larger supercell, of 144 atoms whose images lie 12.4 Å apart, and corrected them likewise. That changed their energies by −0.02 eV at +3, +0.03 eV at +2, 0.00 eV at +1, −0.05 eV at 0, +0.06 eV at −1, +0.09 eV at −2 and −0.28 eV at −3. The results include those changes, while the structures and the relaxation that follows a capture are the first cell's. Any other charge takes the change of the nearest one that was repeated, or of that one's earlier structure where the larger cell chose another. Counting from the valence-band top, and with the structures that the larger cell chose, the first cell alone gave (+3/+2) at 0.61 eV; (+2/+1) at 0.95 eV; (+1/0) at 1.30 eV; (0/−1) at 1.86 eV; (−1/−2) at 2.59 eV; (−2/−3) at 3.15 eV. A still larger cell might move (0/−1) and (−2/−3) by up to as much again, either way.", "At a charge of +1, it has 4 N at 1.93 to 2.19 Å, where Al had 4 N at 1.86 to 2.00 Å. At a charge of 0, with one unpaired electron and 50% of the atoms' spin on one Pt, it has 4 N at 2.00 to 2.36 Å, where Al had 4 N at 1.86 to 2.00 Å, and lies 0.3 Å off the site. At a charge of +2, with one unpaired electron and 73% of the atoms' spin on one N and one Pt, it has 3 N at 1.93 to 2.06 Å, where Al had 4 N at 1.86 to 2.00 Å (of which 1 N is now 2.78 Å away), and lies 0.8 Å off the site, and one N atom has moved 1.2 Å off its site, and two N have formed a bond of 1.38 Å. At a charge of +3, it has 3 N at 1.84 to 2.00 Å, where Al had 4 N at 1.86 to 2.00 Å (of which 1 N is now 2.70 Å away), and lies 0.6 Å off the site, and one N atom has moved 1.4 Å off its site, and two N have formed a bond of 1.35 Å. At a charge of −1, it has 3 N at 2.00 to 2.13 Å, where Al had 4 N at 1.86 to 2.00 Å (of which 1 N is now 3.03 Å away), and lies 0.6 Å off the site.", "These energies put the crystal 276 meV per atom above its competing phases of other formulas, so it is taken as level with them, which narrows the chemical potentials' range or fixes them.", "At a charge of −1 the defect can capture a hole from the valence-band top, which frees 1.96 eV. The atoms then move, by 8.4 amu^½ Å in mass-weighted distance, and give 0.59 eV to phonons, so the emission peaks at 1.37 eV. Of that relaxation, 0.19 eV is the correction for the cell's size, mostly for the ions' polarisation beyond it. The motion and its forces are only those within the cell. By the forces that set off that motion, the phonons' mean energy is 47 meV. That makes the band 0.39 eV wide at half its height in the cold, and 0.46 eV at 300 K. The two states' parabolas cross 0.81 eV up, which is the classical barrier to capture without light. Any error in HSE06's gap passes into these energies. Stiff modes rule the phonons' mean energy, and far softer ones the atoms' motion, so that Huang–Rhys factor can't be trusted. This isn't the light of a transition within Pt's own d or f shells, which wasn't calculated. The hole is taken from its band's edge, though by this method it first traps itself in this crystal, by perhaps 0.18 eV, which would lower the zero-phonon line by as much. In our tests of an earlier version of this method in GaN, emission peaks were 0.15 to 0.9 eV too low, or 4 to 26% of its gap.", "Where Pt has a partly filled d or f shell, its levels are less sure, since r²SCAN misplaces such a shell. The spin isn't settled, since in the first supercell, with two unpaired electrons the charge of +1 lies only about 0.11 eV higher than with none.", "N₂ is taken as no richer than at 1000 K and 1 bar, and all else is at 0 K. No growth is in equilibrium with so unstable a crystal. ", "The size correction reaches 2.1 eV in the first supercell, so the energy at a charge of +3 is less sure. The level (+3/+2) lies inside r²SCAN's own valence band, and would leave the gap if it moved with that edge to HSE06's. The charge −2 is stable by only 0.08 eV, which is within this method's error, so it may not be stable at all. Its structure at a charge of −2 and −3 isn't described here, and may differ by bonds that are broken or made. HSE06 often makes so wide a gap too narrow, by a few tenths of an eV or, in the widest, by over 2 eV, so levels may lie further from one edge or both than is given, and one just inside the true gap may be missed. The edges' error also passes into the formation energies of charged states, and of those with a shallow or localised carrier.", "The chemical potentials rest on energies at 0 K in r²SCAN, by our DFT code, of the elements, the host and any competing phases, each relaxed within its symmetry and searched for lower magnetic states in small cells. Those phases were picked from lists of known and predicted crystals by earlier calculations and learned potentials' estimates, so one may have been missed. Unmeasured cells that seem to be only the host with a little of the guest weren't counted.", "No charge more positive than +3 was calculated, though it may reach one, so a level may be missing, and the formation energy too high."], "on HSE06": ["Our DFT code then relaxed the perfect cell and ten of the defect's structures in HSE06, on the same lattice. The perfect cell's atoms moved by up to 0.01 Å, which gained 0.02 eV, and the defect's structures were given the same moves beforehand. The valence-band top and the gap of 3.73 eV are HSE06's by our DFT code for the crystal's own cell, whose atoms were relaxed likewise, but on a k-mesh and with its symmetry kept. That widened the gap by 0.02 eV.", "At each structure's end our DFT code searched for a lower electronic state, with the net spin free. The atoms were held in that search, so it can miss a state that is lower only once they have moved. For the states that count it found none more than 0.03 eV lower.", "With r²SCAN, VASP also relaxed the states that are stable or nearly so in a larger supercell, of 144 atoms whose images lie 12.4 Å apart, and corrected them likewise. That changed their energies by −0.02 eV at +3, +0.03 eV at +2, 0.00 eV at +1, −0.05 eV at 0, +0.06 eV at −1, +0.09 eV at −2 and −0.28 eV at −3. HSE06 wasn't run in that cell, and its energies at those charges are given the same changes. A still larger cell might move a level by up to as much again, either way. Any other charge takes the change of the nearest one that was repeated, or of that one's earlier structure where the larger cell chose another.", "As the Fermi level rises through the gap, the defect's charge goes from +3 to +2, then +1, then 0, then −1, then −2, then −3. (+3/+2) lies 0.49 eV above the valence-band top and 3.24 eV below the conduction-band bottom. (+2/+1) lies 1.01 eV above the valence-band top and 2.72 eV below the conduction-band bottom. (+1/0) lies 1.06 eV above the valence-band top and 2.67 eV below the conduction-band bottom. (0/−1) lies 1.82 eV above the valence-band top and 1.91 eV below the conduction-band bottom. (−1/−2) lies 2.58 eV above the valence-band top and 1.15 eV below the conduction-band bottom. (−2/−3) lies 2.70 eV above the valence-band top and 1.03 eV below the conduction-band bottom.", "Counting from the valence-band top, the study from r²SCAN's energies, in HSE06's gap of 3.71 eV on r²SCAN's structure, has (+3/+2) at 0.65 eV; (+2/+1) at 0.92 eV; (+1/0) at 1.25 eV; (0/−1) at 1.96 eV; (−1/−2) at 2.62 eV; (−2/−3) at 2.78 eV.", "At a charge of +1, it has 4 N at 1.91 to 2.14 Å, where Al had 4 N at 1.86 to 2.00 Å. At a charge of +2, with one unpaired electron and 67% of the atoms' spin on one N and one Pt, it has 3 N at 1.91 to 2.04 Å, where Al had 4 N at 1.86 to 2.00 Å (of which 1 N is now 2.76 Å away), and lies 0.8 Å off the site, and one N atom has moved 1.3 Å off its site, and two N have formed a bond of 1.39 Å. At a charge of 0, with one unpaired electron and 67% of the atoms' spin on one Pt and one N, it has 4 N at 1.98 to 2.33 Å, where Al had 4 N at 1.86 to 2.00 Å, and lies 0.3 Å off the site. At a charge of +3, it has 3 N at 1.81 to 1.98 Å, where Al had 4 N at 1.86 to 2.00 Å (of which 1 N is now 2.68 Å away), and lies 0.6 Å off the site, and one N atom has moved 1.4 Å off its site, and two N have formed a bond of 1.34 Å. At a charge of −1, it has 3 N at 1.98 to 2.09 Å, where Al had 4 N at 1.86 to 2.00 Å (of which 1 N is now 3.02 Å away), and lies 0.6 Å off the site.", "The defect's own relaxation in HSE06 gained 0.05 eV at +3, 0.03 eV at +2, 0.05 eV at +1, 0.03 eV at 0, 0.03 eV at −1, 0.03 eV at −2 and 0.02 eV at −3.", "At a charge of 0 the defect can capture an electron from the conduction-band bottom, which frees 1.91 eV. The atoms then move, by 8.1 amu^½ Å in mass-weighted distance, and give 0.93 eV to phonons, so the emission peaks at 0.98 eV. Of that relaxation, 0.23 eV is the correction for the cell's size, mostly for the ions' polarisation beyond it. The motion and its forces are only those within the cell. By the forces that set off that motion, the phonons' mean energy is 51 meV. That makes the band 0.51 eV wide at half its height in the cold, and 0.59 eV at 300 K. The two states' parabolas cross 0.26 eV up, which is the classical barrier to capture without light. Any error in HSE06's gap passes into these energies. Stiff modes rule the phonons' mean energy, and far softer ones the atoms' motion, so that Huang–Rhys factor can't be trusted. This isn't the light of a transition within Pt's own d or f shells, which wasn't calculated. This hybrid's light, as it's calculated here, wasn't checked against measurement.", "Where Pt has a partly filled d or f shell, its levels are less sure, since its starting structures and spins come from semilocal functionals, and a hybrid too can misplace such a shell.", "The charges +1 and −2 are stable by 0.06 eV at most, which is within this method's error, so they may not all be stable. HSE06 often makes so wide a gap too narrow, by a few tenths of an eV or, in the widest, by over 2 eV, so levels may lie further from one edge or both than is given, and one just inside the true gap may be missed.", "The search can miss holes that are trapped on separate anions, and the hybrid was given a further start for them only where its notes say so, on one choice of atoms. So a state with several holes may lie lower than any here, by some tenths of an eV or more, which would move or add levels on the valence band's side."], "on DD-RSH-CAM": ["Our DFT code then relaxed the perfect cell and ten of the defect's structures in DD-RSH-CAM, on the same lattice. The perfect cell's atoms moved by up to 0.01 Å, which gained 0.03 eV, and the defect's structures were given the same moves beforehand. The valence-band top and the gap of 4.26 eV are DD-RSH-CAM's by our DFT code for the crystal's own cell, whose atoms were relaxed likewise, but on a k-mesh and with its symmetry kept. That widened the gap by 0.04 eV. DD-RSH-CAM's share of exact exchange falls from 100% at short range to 20% at long range, which is the inverse of the crystal's electronic permittivity, and is half way between at 0.3 Å.", "At each structure's end our DFT code searched for a lower electronic state, with the net spin free. The atoms were held in that search, so it can miss a state that is lower only once they have moved. For the states that count it found none more than 0.03 eV lower.", "With r²SCAN, VASP also relaxed the states that are stable or nearly so in a larger supercell, of 144 atoms whose images lie 12.4 Å apart, and corrected them likewise. That changed their energies by −0.02 eV at +3, +0.03 eV at +2, 0.00 eV at +1, −0.05 eV at 0, +0.06 eV at −1, +0.09 eV at −2 and −0.28 eV at −3. DD-RSH-CAM wasn't run in that cell, and its energies at those charges are given the same changes. A still larger cell might move a level by up to as much again, either way. Any other charge takes the change of the nearest one that was repeated, or of that one's earlier structure where the larger cell chose another.", "As the Fermi level rises through the gap, the defect's charge goes from +3 to +2, then 0, then −1, then −2, then −3. (+3/+2) lies 0.80 eV above the valence-band top and 3.45 eV below the conduction-band bottom. (+2/0) lies 1.45 eV above the valence-band top and 2.81 eV below the conduction-band bottom. It takes more than one electron at once (negative U), and there the charge +1 lies 0.11 eV higher. (0/−1) lies 2.24 eV above the valence-band top and 2.02 eV below the conduction-band bottom. (−1/−2) lies 2.99 eV above the valence-band top and 1.27 eV below the conduction-band bottom. (−2/−3) lies 3.13 eV above the valence-band top and 1.13 eV below the conduction-band bottom.", "Counting from the valence-band top, the study from r²SCAN's energies, in HSE06's gap of 3.7 eV, has (+3/+2) at 0.65 eV; (+2/+1) at 0.92 eV; (+1/0) at 1.25 eV; (0/−1) at 1.96 eV; (−1/−2) at 2.62 eV; (−2/−3) at 2.78 eV. That puts (+3/+2) 3.06 eV, (+2/+1) 2.79 eV, (+1/0) 2.46 eV, (0/−1) 1.75 eV, (−1/−2) 1.09 eV and (−2/−3) 0.93 eV below HSE06's conduction-band bottom.", "At a charge of +2, with one unpaired electron and 69% of the atoms' spin on one N and one Pt, it has 3 N at 1.91 to 2.04 Å, where Al had 4 N at 1.86 to 2.00 Å (of which 1 N is now 2.76 Å away), and lies 0.8 Å off the site, and one N atom has moved 1.3 Å off its site, and two N have formed a bond of 1.38 Å. At a charge of 0, with one unpaired electron and 71% of the atoms' spin on one Pt and one N, it has 4 N at 1.98 to 2.34 Å, where Al had 4 N at 1.86 to 2.00 Å, and lies 0.3 Å off the site. At a charge of +3, it has 3 N at 1.80 to 1.98 Å, where Al had 4 N at 1.86 to 2.00 Å (of which 1 N is now 2.67 Å away), and lies 0.6 Å off the site, and one N atom has moved 1.4 Å off its site, and two N have formed a bond of 1.33 Å. At a charge of −1, it has 3 N at 1.98 to 2.09 Å, where Al had 4 N at 1.86 to 2.00 Å (of which 1 N is now 3.04 Å away), and lies 0.6 Å off the site. At a charge of −2, with one unpaired electron and 49% of the atoms' spin on one Pt, it has 3 N at 2.10 to 2.15 Å, where Al had 4 N at 1.86 to 2.00 Å (of which 1 N is now 3.09 Å away), and lies 0.7 Å off the site.", "The defect's own relaxation in DD-RSH-CAM gained 0.09 eV at +3, 0.06 eV at +2, 0.06 eV at +1, 0.03 eV at 0, 0.04 eV at −1, 0.04 eV at −2 and 0.03 eV at −3.", "At a charge of −1 the defect can capture a hole from the valence-band top, which frees 2.24 eV. The atoms then move, by 7.7 amu^½ Å in mass-weighted distance, and give 0.65 eV to phonons, so the emission peaks at 1.59 eV. Of that relaxation, 0.19 eV is the correction for the cell's size, mostly for the ions' polarisation beyond it. The motion and its forces are only those within the cell. By the forces that set off that motion, the phonons' mean energy is 59 meV. That makes the band 0.46 eV wide at half its height in the cold, and 0.51 eV at 300 K. The two states' parabolas cross 0.98 eV up, which is the classical barrier to capture without light. Any error in DD-RSH-CAM's gap passes into these energies. Stiff modes rule the phonons' mean energy, and far softer ones the atoms' motion, so that Huang–Rhys factor can't be trusted. This isn't the light of a transition within Pt's own d or f shells, which wasn't calculated. This hybrid's light, as it's calculated here, wasn't checked against measurement.", "Where Pt has a partly filled d or f shell, its levels are less sure, since its starting structures and spins come from semilocal functionals, and a hybrid too can misplace such a shell.", "The charge −2 is stable by only 0.07 eV, which is within this method's error, so it may not be stable at all.", "The search can miss holes that are trapped on separate anions, and the hybrid was given a further start for them only where its notes say so, on one choice of atoms. So a state with several holes may lie lower than any here, by some tenths of an eV or more, which would move or add levels on the valence band's side.", "No charge more positive than +3 was calculated, though it may reach one, so a level may be missing, and the formation energy too high."]}, "run_times": ["HSE06 single point, with a search for lower states, in our DFT code, 2 runs (72 atoms): 134 to 175 s each on 8 vCPUs (AMD EPYC).", "HSE06 relaxation, with a search for lower states, in our DFT code, 11 runs (72 atoms): 117 to 1,695 s each on 8 vCPUs (AMD EPYC, Intel Xeon).", "HSE06 band edges of the host in our DFT code (8 atoms): 15 s on 16 vCPUs (AMD EPYC).", "HSE06 relaxation of the host's own cell in our DFT code (8 atoms): 34 s on 8 vCPUs (AMD EPYC).", "HSE06 band edges of the host in our DFT code (8 atoms): 35 s on 8 vCPUs (Intel Xeon).", "DD-RSH-CAM single point, with a search for lower states, in our DFT code, 2 runs (72 atoms): 261 to 767 s each on 8 vCPUs (AMD EPYC).", "DD-RSH-CAM relaxation, with a search for lower states, in our DFT code, 11 runs (72 atoms): 179 to 2,796 s each on 8 vCPUs (AMD EPYC, Intel Xeon).", "DD-RSH-CAM band edges of the host in our DFT code (8 atoms): 25 s on 16 vCPUs (AMD EPYC).", "DD-RSH-CAM relaxation of the host's own cell in our DFT code (8 atoms): 42 s on 8 vCPUs (AMD EPYC).", "DD-RSH-CAM band edges of the host in our DFT code (8 atoms): 39 s on 8 vCPUs (AMD EPYC).", "HSE06 single point of a reference in our DFT code, 2 runs (1 atoms): 12 to 16 s each on 8 vCPUs (AMD EPYC).", "r²SCAN single point, with a search for lower states, in our DFT code, 8 runs (72 atoms): 46 to 338 s each on 8 vCPUs (AMD EPYC, Intel Xeon).", "r²SCAN single point of a reference in our DFT code, 2 runs (1 atoms): 3 s each on 8 vCPUs (AMD EPYC).", "G₀W₀ of the host in our DFT code (8 atoms): 16 s on 16 vCPUs (AMD EPYC).", "G₀W₀ of a doped supercell in our DFT code, 4 runs (72 atoms): 44 to 111 s each on 16 vCPUs (AMD EPYC, Intel Xeon)."]}